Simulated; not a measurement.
{"material": "amorphous Zr₉₂La₈ oxide", "nominal_atomic_percent": {"La": 2.7, "O": 66.22, "Zr": 31.08}, "how_its_cells_were_made": "The learned potential PET-MAD-S 1.6 cooled 6 melts of about 100 atoms (starting temperature 3700 to 4200 K) at 82 to 760 K/ps, with its pressure corrected to DFT's, to 45% of their starting temperature, and then to 300 K in a few ps. VASP, in r²SCAN+rVV10 without spin, then relaxed each glass's atoms and volume at 0 K. Springs kept the hot anions from pairing. So fast a quench leaves more disorder than a real glass has, and the composition may really crystallise or unmix.", "cell": "Number 5 of 6. One cell's values scatter about the glass's.", "atoms_in_the_cell": {"La": 4, "O": 66, "Zr": 30}, "structure": {"method": "A learned potential's quench, last relaxed in r²SCAN+rVV10 by our DFT code.", "cubic_cell_side_angstrom": 10.809, "positions_angstrom": {"La": [[5.57, 8.22, 4.22], [3.12, 3.2, 0.21], [0.53, 1.24, 2.21], [6.34, 1.02, 5.3]], "O": [[9.99, 4.74, 8.18], [9.7, 10.6, 0.96], [6.8, 6.37, 5.2], [1.87, 10.08, 2.29], [6.52, 10.08, 7.69], [7.74, 8.22, 0.55], [1.04, 6.28, 6.9], [0.56, 8.27, 0.87], [6.15, 5.86, 0.09], [2.98, 4.24, 6.78], [10.07, 8.26, 6.27], [4.93, 5.54, 7.59], [2.49, 5.83, 9.31], [6.46, 2.64, 8.56], [1.8, 9.05, 4.74], [0.82, 4.69, 0.94], [8.43, 4.73, 0.62], [3.4, 2.08, 8.86], [1.93, 6.59, 2.45], [8.74, 6.06, 6.49], [7.35, 5.12, 8.58], [0.3, 8.56, 8.61], [9.85, 3.29, 6.19], [9.68, 0.99, 3.71], [3.33, 7.86, 0.02], [5.32, 3.31, 1.21], [7.71, 8.95, 5.52], [7.66, 7.83, 3.04], [2.91, 8.03, 7.51], [9.98, 2.5, 0.75], [5.13, 7.78, 6.49], [4.53, 10.1, 5.44], [5.67, 7.72, 8.95], [8.48, 0.99, 6.42], [7.02, 2.7, 3.42], [10.56, 6.28, 10.0], [1.77, 1.25, 4.27], [8.21, 7.94, 8.27], [5.71, 6.05, 2.73], [1.88, 10.53, 10.31], [3.59, 6.68, 4.55], [1.03, 3.26, 9.12], [4.01, 1.0, 0.93], [10.54, 6.6, 3.82], [7.46, 2.27, 0.79], [4.71, 4.18, 9.67], [10.75, 10.66, 6.76], [8.15, 5.14, 3.14], [2.53, 3.75, 2.79], [4.77, 9.93, 9.7], [4.53, 4.2, 4.33], [10.69, 0.84, 9.47], [8.71, 10.21, 9.23], [7.01, 10.72, 0.44], [1.35, 2.16, 6.62], [3.52, 5.47, 0.82], [4.42, 1.41, 3.6], [8.75, 2.92, 9.36], [4.31, 9.48, 2.49], [2.57, 10.46, 7.45], [6.84, 10.71, 3.13], [10.34, 3.37, 3.18], [1.36, 4.28, 4.96], [4.35, 2.05, 6.19], [6.72, 3.59, 6.09], [9.83, 9.06, 3.31]], "Zr": [[1.25, 8.99, 6.72], [10.04, 6.81, 8.0], [3.5, 9.83, 0.52], [4.39, 6.29, 9.81], [1.61, 6.53, 0.2], [7.4, 6.4, 1.51], [3.76, 5.48, 2.82], [6.76, 6.69, 7.33], [6.5, 4.57, 4.32], [6.83, 9.3, 9.7], [8.85, 7.33, 4.79], [0.72, 4.91, 3.18], [2.98, 2.88, 4.89], [3.22, 10.56, 3.88], [0.84, 4.17, 7.06], [8.76, 1.15, 10.39], [5.74, 1.41, 1.86], [4.49, 9.44, 7.57], [4.68, 3.3, 7.76], [8.23, 3.63, 7.47], [3.35, 6.32, 6.5], [10.36, 1.44, 5.52], [0.05, 9.68, 10.23], [8.7, 9.8, 7.08], [6.66, 3.86, 10.31], [8.6, 3.31, 2.24], [0.83, 8.34, 2.99], [8.2, 9.65, 2.13], [1.64, 1.22, 8.43], [10.32, 4.18, 10.19]]}}, "density": {"method": "The volume that VASP's r²SCAN+rVV10 gave after the learned potential's quench.", "known_error": "It was 4% from the measured density (root mean square) in 45 oxide glasses and dense films.", "g_per_cm3": 5.72}, "thermal_conductivity": {"method": "Calculated by the harmonic theory of Allen and Feldman, in r²SCAN+rVV10 without spin, by our plane-wave PAW DFT code. That relaxed the cell's atoms again at its volume, to 0.003 eV/Å, and found its force constants by perturbation theory, at 500 eV and Γ. They were interpolated to 4×4×4 wavevectors, with the long-ranged forces of the Born charges. A mode's diffusivity sums its couplings to the others by the heat flux, and we gave that sum's delta function a Gaussian's standard deviation of 1.1 meV, which is four spacings of the lower half of the modes. The modes have Bose–Einstein statistics, and the structure is frozen at every temperature. Anharmonicity, the long free paths of sound waves, any electrons' heat and a film's interfaces are left out.", "known_error": "It usually reads low, and it failed its check on films. For about 55 bulk oxide glasses at room temperature, it gave a median 0.8 of the measured value, and 0.65 to 1.1 for eight in ten. About a quarter of those were measured as diffusivities, which we multiplied by our own heat capacities. For 19 oxide and nitride films the median was 0.8 too, but that range was 0.5 to 1.6, and it predicted the changes between one laboratory's films no better than assuming none. In–Zn and In–Ga–Zn oxides read 0.45 to 0.75, and no oxide of Hf or Zr could be checked. Other temperatures are nearly unchecked, and the cold values can be much lower still, as Si₃N₄'s was at 100 K.", "at_300_k_w_per_m_k": 1.0, "along_x_y_and_z_at_300_k_w_per_m_k": [1.06, 1.0, 0.952], "by_temperature_w_per_m_k": {"100 K": 0.472, "150 K": 0.681, "200 K": 0.83, "250 K": 0.933, "300 K": 1.0, "400 K": 1.09, "500 K": 1.14, "600 K": 1.16}}, "dielectric_response": {"method": "Perturbation theory in r²SCAN+rVV10 by our DFT code, on a shifted 2×2×2 mesh, with the ions' part from the harmonic modes at Γ. One soft mode can dominate that part in a cell.", "known_error": "These weren't themselves checked against measurements. In 356 oxide cells both constants were a median 2% above those of a method in VASP, whose static constant erred by about 25% against measured oxides. That one was 1.6 to 1.8 times too high for five of nine films with much La or Zr, and only 0.4 to 0.6 of the four highest measured constants, those of Nb₂O₅, SrTa₂O₆, LaLuO₃ and a bismuth borate.", "electronic_dielectric_constant": 4.74, "static_dielectric_constant": 22.5, "mean_born_charges_e": {"La": 4.25, "O": -2.59, "Zr": 5.12}}, "notes_on_the_results": {"remarks": ["4 of the 6 melts showed Bragg peaks at first, and ended amorphous only when cooled again, faster."]}, "run_times": ["r²SCAN+rVV10 relaxation, perturbation theory with a field and Allen–Feldman sums in our DFT code (100 atoms): 568 s on 16 vCPUs (AMD EPYC)."]}